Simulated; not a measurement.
{"formula": "Na2Li2ZrSe4", "space_group": "C2/m", "property": "relaxed structure and formation energy", "method": {"name": "r²SCAN", "program": "dft", "known_error": "On compounds other than oxides and halides in our tests, it missed measured formation enthalpies by 0.06 eV per atom and volumes by 1.6% on average. Its competing phases and elements may have used any of our builds. Put on one zero, their energies agreed within 0.13 meV per atom in nine of ten, but about one magnetic run in fifty ended in another state."}, "notes": ["A learned potential took the relaxation's first steps, and DFT finished it. No distortion of lower symmetry was looked for, except any that an order of spins or orbitals brings, so the crystal may be unstable against one.", "The hull is built from a list of measured and predicted phases of these elements, in the same method. Most of those were relaxed by a learned potential and then loosely by DFT, which in a few left the potential's cell as it was.", "In our tests the cohesive energies of 22 transition metals missed by 0.4 eV per atom on average, and a compound carries its elements' errors in proportion.", "A label such as Se1 counts that element's sites, in the structure's order.", "Our list of phases has no other structure of this formula, so none was compared.", "The gap in r²SCAN is typically 20 to 30% too narrow, by our tests."], "values": {"formation_energy_eV_per_atom": -1.454, "energy_above_hull_meV_per_atom": 56, "cohesive_energy_eV_per_atom": 3.8, "band_gap_eV": 1.2, "gap_is_direct": false, "least_direct_gap_eV": 1.22, "density_g_per_cm3": 3.86, "volume_Å3_per_atom": 22.34, "magnetic_order": "none", "dimensions_of_bonding": 3, "is_polar": false, "nearest_neighbours_Å": {"Li–Se": 2.46, "Zr–Se": 2.73, "Na–Se": 2.97}, "neighbours": {"Na": "5 Se (2 at 2.97, 2 at 3.05 and 1 at 3.07 Å) [distorted NaSe₅ square pyramid]", "Li": "4 Se (1 at 2.46, 2 at 2.49 and 1 at 2.58 Å) [LiSe₄ tetrahedron, angles 104 to 116°]", "Zr": "6 Se at 2.73 Å [ZrSe₆ octahedron, angles 87 to 93°]", "Se1": "3 Li (2 at 2.49 and 1 at 2.58 Å), 1 Zr at 2.73 Å and 3 Na (2 at 2.97 and 1 at 3.07 Å)", "Se2": "1 Li at 2.46 Å, 2 Zr at 2.73 Å and 2 Na at 3.05 Å"}, "shortest_distances_of_other_pairs_Å": {"Li–Li": 2.81, "Na–Li": 3.4, "Li–Zr": 3.41, "Na–Zr": 3.66, "Na–Na": 3.82, "Zr–Zr": 3.97}, "lowest_mixture_of_other_formulas": [{"formula": "Na2ZrSe3", "space_group": "C2/m", "share_of_atoms": 0.667, "formation_energy_eV_per_atom": -1.549, "structure_is_from": "the Materials Project"}, {"formula": "Li2Se", "space_group": "Fm-3m", "share_of_atoms": 0.333, "formation_energy_eV_per_atom": -1.429, "structure_is_from": "the Materials Project"}], "energy_above_that_mixture_meV_per_atom": 56}, "structure": {"cell": {"a": 14.972, "b": 3.97, "c": 7.595, "beta": 117.06}, "sites": [["Na", "4i", 0.1509, 0, 0.5373], ["Li", "4i", 0.3208, 0, 0.0236], ["Zr", "2a", 0, 0, 0], ["Se", "4i", 0.2048, 0, 0.1921], ["Se", "4i", 0.4985, 0, 0.7517]], "relaxed_in": "r²SCAN", "before_relaxation": {"source": "a calculated one from the Alexandria database", "space_group": "C2/m", "cell": {"a": 15.039, "b": 3.988, "c": 7.629, "beta": 116.6}, "sites": [["Na", "4i", 0.1504, 0, 0.5383], ["Li", "4i", 0.3211, 0, 0.0237], ["Zr", "2a", 0, 0, 0], ["Se", "4i", 0.2043, 0, 0.1923], ["Se", "4i", 0.499, 0, 0.7512]]}}, "notes_on_the_results": {"notes": ["Through its 5 Se, Na shares a face with 1 Zr, edges with 4 Na and 1 Li, and corners with 9 Li and 4 Zr. Through its 4 Se, Li shares edges with 1 Na, 2 Li and 2 Zr, and corners with 9 Na, 2 Li (Li–Se–Li 106°) and 1 Zr. Through its 6 Se, Zr shares faces with 2 Na, edges with 4 Li and 2 Zr, and corners with 8 Na and 2 Li.", "The formation energy is relative to bcc Na, bcc Li, ω-Zr (lower in r²SCAN than its usual form) and trigonal Se.", "No moments survive from a start with parallel spins.", "The band gap is indirect, from a point near k = (0, 0.12, 0) to Γ. At their nearest, the two edges' k-points lie 0.19 Å⁻¹ apart. The least direct gap lies at Γ. Here k is in the reciprocal axes of the conventional cell."]}, "run_times": {"relaxation_and_ground_state": ["The learned potential PET-MAD, first guess at the structure, which DFT may not use (9 atoms): 11 s on 4 vCPUs (Intel Xeon).", "r²SCAN single point, 2 runs (9 atoms): 12 s (48 k-points, spin-polarised) and 19 s (200 k-points) on 4 vCPUs (Intel Xeon).", "r²SCAN relaxation (9 atoms, 48 k-points, 5 steps): 19 s on 4 vCPUs (Intel Xeon).", "r²SCAN single point with band energies, 2 runs (9 atoms, 48 k-points): 9 s (bands at 19 k-points) and 27 s (bands at 104 k-points) on 4 vCPUs (Intel Xeon).", "Together these used 6.5 vCPU-minutes."]}}